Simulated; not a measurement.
{"series": "Permittivity and gap: a (110) superlattice of perovskite SrTiO₃ and BaTiO₃, stress-free", "what_changes": "the number of planes of each", "about": "These values are gathered from the members' own records, and the series may have further members that aren't given here. A pair of members is compared in the methods that have both. The methods disagree on it if two put it in opposite orders, each by more than any stated margin, and it's otherwise too close to tell if one is within that margin. Signs are counted likewise. A percentage is null where the mean size is within the margin. Agreement between methods doesn't show that they're right.", "quantities": [{"quantity": "1000 over the mean static permittivity", "methods_and_checks": [{"for": ["SrTiO₃ alone"], "about": "DFT in VASP at 0 K, in small ordered cells, from structures that the learned potential PET-MAD proposed. Each functional has its own relaxations. A ferroelectric cell's permittivity is that of one frozen domain. So a dopant or strain that makes it more polar can lower it here, and yet raise it at room temperature, by bringing the Curie point nearer. No such permittivity has a check against measurements. Of the checks against measurements that bear on such cells, r²SCAN+rVV10 passed 2 and missed 2, as the members' records say. Undoped SrTiO₃ is slightly ferroelectric here in r²SCAN+rVV10 and PBEsol, but not in the LDA, so a change that undoes this can raise its permittivity. The real crystal isn't polar even when cold, because of its ions' quantum motion, which is left out here."}, {"for": ["3 and 1", "1 and 1", "2 and 2", "1 and 3"], "about": "DFT in VASP at 0 K, in small ordered cells, from structures that the learned potential PET-MAD proposed. Each functional has its own relaxations. A ferroelectric cell's permittivity is that of one frozen domain. So a dopant or strain that makes it more polar can lower it here, and yet raise it at room temperature, by bringing the Curie point nearer. No such permittivity has a check against measurements. Of the checks against measurements that bear on such cells, r²SCAN+rVV10 passed 2 and missed 2, as the members' records say. None was of a superlattice. Undoped SrTiO₃ is slightly ferroelectric here in r²SCAN+rVV10 and PBEsol, but not in the LDA, so a change that undoes this can raise its permittivity. The real crystal isn't polar even when cold, because of its ions' quantum motion, which is left out here."}], "members": [{"member": "SrTiO₃ alone", "note": "By formal charges, its ions' shifts give a polarisation in µC/cm² of 8.6 in r²SCAN+rVV10, 13.5 in PBEsol and 0 in the LDA. Its own record lists a doubt.", "PBEsol": 3.1}, {"member": "3 and 1", "note": "By formal charges, its ions' shifts give a polarisation in µC/cm² of 14.5 in r²SCAN+rVV10, 16.6 in PBEsol and 7.3 in the LDA. Its own record lists a doubt.", "r²SCAN+rVV10": 4.1, "PBEsol": 5.2, "LDA": 0.9}, {"member": "1 and 1", "note": "By formal charges, its ions' shifts give a polarisation in µC/cm² of 18.2 in r²SCAN+rVV10, 19 in PBEsol and 12.9 in the LDA. Its own record lists a doubt.", "r²SCAN+rVV10": 6.3, "PBEsol": 6.7, "LDA": 3.0}, {"member": "2 and 2", "note": "By formal charges, its ions' shifts give a polarisation in µC/cm² of 18.6 in r²SCAN+rVV10, 19.4 in PBEsol and 13.2 in the LDA. Its own record lists a doubt.", "r²SCAN+rVV10": 9.1, "PBEsol": 8.9, "LDA": 3.9}, {"member": "1 and 3", "note": "By formal charges, its ions' shifts give a polarisation in µC/cm² of 21.3 in r²SCAN+rVV10, 21.2 in PBEsol and 15.5 in the LDA. Its own record lists a doubt.", "r²SCAN+rVV10": 14.2, "PBEsol": 12.7, "LDA": 6.7}]}, {"quantity": "the gap, in eV", "methods_and_checks": [{"for": ["SrTiO₃ alone"], "about": "DFT in VASP at 0 K, in small ordered cells, from structures that the learned potential PET-MAD proposed. Each functional has its own relaxations, but for the hybrids and any G₀W₀, which are on the r²SCAN+rVV10 structures. Of the checks against measurements that bear on such cells, HSE06 passed 1 and missed none, as the members' records say."}, {"for": ["3 and 1", "1 and 1", "2 and 2", "1 and 3"], "about": "DFT in VASP at 0 K, in small ordered cells, from structures that the learned potential PET-MAD proposed. Each functional has its own relaxations, but for the hybrids and any G₀W₀, which are on the r²SCAN+rVV10 structures. Of the checks against measurements that bear on such cells, HSE06 passed 1 and missed none, as the members' records say. None was of a superlattice."}], "members": [{"member": "SrTiO₃ alone", "note": "Its own record lists a doubt.", "r²SCAN+rVV10": 2.38, "PBEsol": 2.12, "LDA": 1.98, "HSE06": 3.49, "dielectric-dependent hybrid": 3.42}, {"member": "3 and 1", "note": "Its own record lists a doubt.", "r²SCAN+rVV10": 2.38, "PBEsol": 2.02, "LDA": 1.9, "HSE06": 3.49, "dielectric-dependent hybrid": 3.43}, {"member": "1 and 1", "note": "Its own record lists a doubt.", "r²SCAN+rVV10": 2.45, "PBEsol": 2.06, "LDA": 1.92, "HSE06": 3.56, "dielectric-dependent hybrid": 3.52}, {"member": "2 and 2", "note": "Its own record lists a doubt.", "r²SCAN+rVV10": 2.5, "PBEsol": 2.11, "LDA": 1.93, "HSE06": 3.61, "dielectric-dependent hybrid": 3.57}, {"member": "1 and 3", "note": "Its own record lists a doubt.", "r²SCAN+rVV10": 2.61, "PBEsol": 2.19, "LDA": 2.01, "HSE06": 3.72, "dielectric-dependent hybrid": 3.7}], "agreement": {"margin": 0.02, "all methods": {"on_each_member's_sign": {"agree": 5, "disagree": 0}, "on_each_pair's_order": {"agree": 5, "disagree": 2, "too_close_to_tell": 3}}, "PBEsol against r²SCAN+rVV10": {"on_each_member's_sign": {"agree": 5, "disagree": 0}, "on_each_pair's_order": {"agree": 7, "disagree": 1, "too_close_to_tell": 2}, "mean_difference": -0.364, "mean_absolute_difference_as_percent_of_the_mean_size": 14.8, "mean_absolute_difference_in_changes_between_members_as_percent_of_their_mean_size": 60.3}, "LDA against r²SCAN+rVV10": {"on_each_member's_sign": {"agree": 5, "disagree": 0}, "on_each_pair's_order": {"agree": 5, "disagree": 2, "too_close_to_tell": 3}, "mean_difference": -0.516, "mean_absolute_difference_as_percent_of_the_mean_size": 20.9, "mean_absolute_difference_in_changes_between_members_as_percent_of_their_mean_size": 84.5}, "HSE06 against r²SCAN+rVV10": {"on_each_member's_sign": {"agree": 5, "disagree": 0}, "on_each_pair's_order": {"agree": 9, "disagree": 0, "too_close_to_tell": 1}, "mean_difference": 1.11, "mean_absolute_difference_as_percent_of_the_mean_size": 45.0, "mean_absolute_difference_in_changes_between_members_as_percent_of_their_mean_size": 0.0}, "dielectric-dependent hybrid against r²SCAN+rVV10": {"on_each_member's_sign": {"agree": 5, "disagree": 0}, "on_each_pair's_order": {"agree": 9, "disagree": 0, "too_close_to_tell": 1}, "mean_difference": 1.06, "mean_absolute_difference_as_percent_of_the_mean_size": 43.2, "mean_absolute_difference_in_changes_between_members_as_percent_of_their_mean_size": 20.7}}}, {"quantity": "1000 over the static permittivity normal to the layers", "methods_and_checks": ["DFT in VASP at 0 K, in small ordered cells, from structures that the learned potential PET-MAD proposed. Each functional has its own relaxations. A ferroelectric cell's permittivity is that of one frozen domain. So a dopant or strain that makes it more polar can lower it here, and yet raise it at room temperature, by bringing the Curie point nearer. No such permittivity has a check against measurements. Of the checks against measurements that bear on such cells, r²SCAN+rVV10 passed 2 and missed 2, as the members' records say. None was of a superlattice. Undoped SrTiO₃ is slightly ferroelectric here in r²SCAN+rVV10 and PBEsol, but not in the LDA, so a change that undoes this can raise its permittivity. The real crystal isn't polar even when cold, because of its ions' quantum motion, which is left out here."], "members": [{"member": "3 and 1", "note": "By formal charges, its ions' shifts give a polarisation in µC/cm² of 14.5 in r²SCAN+rVV10, 16.6 in PBEsol and 7.3 in the LDA. Its own record lists a doubt.", "r²SCAN+rVV10": 5.5, "PBEsol": 5.7, "LDA": 0.5}, {"member": "1 and 1", "note": "By formal charges, its ions' shifts give a polarisation in µC/cm² of 18.2 in r²SCAN+rVV10, 19 in PBEsol and 12.9 in the LDA. Its own record lists a doubt.", "r²SCAN+rVV10": 15.9, "PBEsol": 15.1, "LDA": 8.2}, {"member": "2 and 2", "note": "By formal charges, its ions' shifts give a polarisation in µC/cm² of 18.6 in r²SCAN+rVV10, 19.4 in PBEsol and 13.2 in the LDA. Its own record lists a doubt.", "r²SCAN+rVV10": 9.9, "PBEsol": 9.1, "LDA": 4.9}, {"member": "1 and 3", "note": "By formal charges, its ions' shifts give a polarisation in µC/cm² of 21.3 in r²SCAN+rVV10, 21.2 in PBEsol and 15.5 in the LDA. Its own record lists a doubt.", "r²SCAN+rVV10": 13.8, "PBEsol": 12.1, "LDA": 7.1}], "agreement": {"margin": 0.3, "all methods": {"on_each_member's_sign": {"agree": 4, "disagree": 0}, "on_each_pair's_order": {"agree": 6, "disagree": 0}}, "PBEsol against r²SCAN+rVV10": {"on_each_member's_sign": {"agree": 4, "disagree": 0}, "on_each_pair's_order": {"agree": 6, "disagree": 0}, "mean_difference": -0.775, "mean_absolute_difference_as_percent_of_the_mean_size": 7.8, "mean_absolute_difference_in_changes_between_members_as_percent_of_their_mean_size": 16.2}, "LDA against r²SCAN+rVV10": {"on_each_member's_sign": {"agree": 4, "disagree": 0}, "on_each_pair's_order": {"agree": 6, "disagree": 0}, "mean_difference": -6.1, "mean_absolute_difference_as_percent_of_the_mean_size": 54.1, "mean_absolute_difference_in_changes_between_members_as_percent_of_their_mean_size": 27.9}}}, {"quantity": "the permittivity between fields of ±1 MV/cm normal to the layers", "methods_and_checks": ["DFT in VASP at 0 K, in small ordered cells, from structures that the learned potential PET-MAD proposed. Each functional has its own relaxations. Of the checks against measurements that bear on such cells, r²SCAN+rVV10 passed none and missed 1, as the members' records say. None was of a superlattice."], "members": [{"member": "3 and 1", "note": "The field switches it in every functional. Its own record lists a doubt.", "r²SCAN+rVV10": 328.0, "PBEsol": 346.0, "LDA": 277.0}, {"member": "1 and 1", "note": "The field switches it in the LDA. Its own record lists a doubt.", "r²SCAN+rVV10": 70.4, "PBEsol": 74.7, "LDA": 311.0}, {"member": "2 and 2", "note": "The field switches it in every functional. Its own record lists a doubt.", "r²SCAN+rVV10": 356.0, "PBEsol": 361.0, "LDA": 302.0}, {"member": "1 and 3", "note": "The field switches it in the LDA. Its own record lists a doubt.", "r²SCAN+rVV10": 80.7, "PBEsol": 99.7, "LDA": 331.0}], "agreement": {"margin": 9.1, "all methods": {"on_each_member's_sign": {"agree": 4, "disagree": 0}, "on_each_pair's_order": {"agree": 2, "disagree": 3, "too_close_to_tell": 1}}, "PBEsol against r²SCAN+rVV10": {"on_each_member's_sign": {"agree": 4, "disagree": 0}, "on_each_pair's_order": {"agree": 6, "disagree": 0}, "mean_difference": 11.6, "mean_absolute_difference_as_percent_of_the_mean_size": 5.5, "mean_absolute_difference_in_changes_between_members_as_percent_of_their_mean_size": 5.2}, "LDA against r²SCAN+rVV10": {"on_each_member's_sign": {"agree": 4, "disagree": 0}, "on_each_pair's_order": {"agree": 2, "disagree": 3, "too_close_to_tell": 1}, "mean_difference": 96.5, "mean_absolute_difference_as_percent_of_the_mean_size": 71.4, "mean_absolute_difference_in_changes_between_members_as_percent_of_their_mean_size": 109.1}}}]}